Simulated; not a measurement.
{"formula": "NaYb(CO3)F2", "space_group": "Pnma", "property": "electric field gradients and quadrupole couplings", "method": {"name": "r²SCAN", "program": "dft", "known_error": "In our tests on 74 crystals, none a known magnet or with a U, 83 quadrupole couplings lay typically 10% from the measured ones, but small ones can be far off, and in four salts with nearly degenerate d orbitals Fe's Mössbauer splittings were mostly 1.6 to 3 times too large."}, "notes": ["The gradients are for atoms at rest. Vzz is the tensor's principal value of largest size. A coupling is the size of eQVzz/h, for the isotope's tabulated quadrupole moment Q (Stone, IAEA, INDC(NDS)-0833, 2021). A site's number counts its element's sites in the structure's order.", "Spin–orbit coupling is left out, which can move the gradients at and beside Yb. In our tests it moved some heavy elements' by next to nothing, and Bi's in Bi₂Se₃ by over half.", "The gradients are those of the magnetic state, whose order, uneven filling of the orbitals or slight distortion can give a site a gradient or an asymmetry that the structure's symmetry forbids. Where it makes a site's atoms differ, the largest is given. An NQR line leaves out the hyperfine field of that order, which would split it.", "The remaining notes are on the crystal's structure and ground state.", "r²SCAN binds trivalent Yb too weakly, by about 0.6 eV for each Yb atom beyond its usual error, and divalent YbCl₂ by 0.4, in our tests against measurement. It also puts Yb's filled 4f levels too high, which narrows the gap of a compound of divalent Yb or closes it.", "Beside the open 4f shell of trivalent Ce, Eu or Yb, the gap in r²SCAN usually opens at the 4f levels, and was 4 to 8 times too narrow in our tests on five oxides.", "With spin–orbit coupling a gap in r²SCAN is usually too narrow, so it needn't be nearer the real one than the gap without.", "r²SCAN can choose the wrong magnetic order, or give one to a crystal that really has none."], "caution": "Some of these results are doubtful; see the notes after them.", "structure": {"cell": {"a": 6.236, "b": 6.88, "c": 9.108}, "sites": [["Na", "4c", 0.1691, 0.25, 0.2176], ["Yb", "4c", 0.0121, 0.25, 0.5757], ["C", "4c", 0.4574, 0.25, 0.5603], ["O", "4c", 0.1586, 0.25, 0.9553], ["O", "4c", 0.3325, 0.25, 0.4481], ["O", "4c", 0.3649, 0.25, 0.6877], ["F", "8d", 0.0441, 0.5593, 0.6307]], "relaxed_in": "r²SCAN", "starting_structure": "a measured one from the Crystallography Open Database"}, "values": {"sites": {"Na": {"Vzz_1e21_V_per_m2": -0.98, "asymmetry": 0.78, "Vzz_axis": "at 39° to its shortest bond (to F)", "isotope": "23Na", "quadrupole_coupling_size_MHz": 2.47, "highest_NQR_line_MHz": 1.36}, "Yb": {"Vzz_1e21_V_per_m2": null}, "C": {"Vzz_1e21_V_per_m2": 2.83, "asymmetry": 0.11}, "O1": {"Vzz_1e21_V_per_m2": 12.3, "asymmetry": 0.91, "isotope": "17O", "quadrupole_coupling_size_MHz": 7.62, "highest_NQR_line_MHz": 2.05}, "O2": {"Vzz_1e21_V_per_m2": 11.1, "asymmetry": 0.63, "isotope": "17O", "quadrupole_coupling_size_MHz": 6.86, "highest_NQR_line_MHz": 1.93}, "O3": {"Vzz_1e21_V_per_m2": 11.4, "asymmetry": 0.42, "isotope": "17O", "quadrupole_coupling_size_MHz": 7.08, "highest_NQR_line_MHz": 2.06}, "F": {"Vzz_1e21_V_per_m2": 2.49, "asymmetry": 0.81}}}, "ground_state": {"method": "r²SCAN", "program": "dft", "energy_above_hull_meV_per_atom": 0, "magnetic_order": "ferromagnetic", "kind_of_order_is_decided_in_this_method": false}, "notes_on_the_results": {"notes": ["In 10²¹ V/m², Vzz comes out as −7.34 (asymmetry 0.97) at Yb. That isn't given as a value, since the f shell may be partly filled, and this calculation can't be relied on for which of its orbitals are filled.", "Where the asymmetry is near 1, Vzz's sign and axis say little.", "The remaining notes are on the crystal's structure and ground state.", "The magnetic order is undecided, since the lowest states are too close to rank with confidence.", "The ground state's band edges weren't searched for again with spin–orbit coupling, so its gap with that may be too wide."]}, "run_times": {"this_property": ["r²SCAN single point with electric field gradients (32 atoms, 96 k-points, spin-polarised): 84 s on 16 vCPUs (AMD EPYC)."]}}